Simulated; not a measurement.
{"material": "amorphous Hf₅₈Ta₃₁Nb₁₁ oxide", "family": "amorphous high-κ oxides", "design": {"base": "Hf", "second": "Ta", "second_percent": 31, "third": "Nb", "third_percent": 11, "fourth": null, "fourth_percent": 0, "nitrogen": 0}, "nominal_atomic_percent": {"Hf": 18.07, "Nb": 3.43, "O": 68.85, "Ta": 9.66}, "method": "One cell of this glass, which learned potentials quenched from the melt and DFT then relaxed. One cell's values scatter about the glass's. Springs kept the hot anions from pairing. So fast a quench leaves more disorder than a real glass has, and the composition may really crystallise or unmix. VASP then calculated the cells in r²SCAN+rVV10 at one k-point, without spin. A cell counts as relaxed if no force is over 0.15 eV/Å. A learned potential proposes how the ions follow a strain or a field, and directions in which it slides are pinned. That can leave one cell's modulus a fifth too high. The moduli are Voigt's averages, an upper bound. Neighbours are counted within 1.32 times the cation's usual distance to its three nearest anions, and their means are over the cations. The mean bond length averages each kind of bond's median. The formation energy is from the elements' crystals and molecules, whose runs had their own cutoff and k-meshes, with no correction. The electrons' responses are plain r²SCAN's. The spectrum is of independent electrons on a finer mesh, with the empty bands raised by HSE06's shift. Tauc's line is fitted where α is 30,000 to 200,000 per cm, and no gap is given where it ends well below the cells' lowest transitions. The index is at 633 nm, from ε∞ in a finite field, with that spectrum's dispersion.", "check_against_measurements": {"summary": "Against measurements on dense films and bulk glasses of oxides and oxynitrides, this method's mean error, and its root-mean-square error in a change, were: density 1% low and 5% (45 cases); Young's modulus 18% low and 21% (29 cases); index 1% high and 3% (34 cases); dielectric constant κ 3% low and 37% (76 cases); Tauc gap 13% low and 23% (31 cases, and 1 with no value). Over amorphous materials of all sorts, they were 1% high and 2% for 50 bond lengths, and 1% high and 13% for 53 coordination numbers. No formation energy or thermal conductivity was compared.", "properties": {"density": {"bar": "met", "least_change_taken_as_resolved": "12%"}, "Young's modulus": {"bar": "missed, with an error in a change of 21% (23% among films), against a bar of 11% and 64% for predicting no change", "least_change_taken_as_resolved": "26%"}, "refractive index": {"bar": "missed, with an error in a change of 4.1% among films, against a bar of 3.5% and 19% for predicting no change", "least_change_taken_as_resolved": "7%"}, "dielectric constant κ": {"bar": "missed, with an error in a change of 37% (45% among films), against a bar of 15% and 90% for predicting no change", "least_change_taken_as_resolved": "57%"}, "Tauc gap": {"bar": "missed, with an error in a change of 23%, against a bar of 9% and 39% for predicting no change", "least_change_taken_as_resolved": "26%"}, "mean bond length": {"bar": "missed, with an error in a change of 2.7% among films, against a bar of 2% and 22% for predicting no change", "least_change_taken_as_resolved": "4%"}, "mean coordination number": {"bar": "missed, with an error in a change of 13% (15% among films), against a bar of 10% and 69% for predicting no change", "least_change_taken_as_resolved": "17%"}}}, "atoms_in_the_cell": {"Hf": 18, "Nb": 4, "O": 71, "Ta": 10}, "density_g_per_cm3": 7.85, "youngs_modulus_gpa": 96.168, "mean_coordination": 5.969, "mean_bond_length_angstrom": 2.034, "formation_energy_ev_per_atom": -3.364, "bulk_modulus_gpa": 75.98, "shear_modulus_gpa": 37.302, "failures": [], "structure_from_the_learned_potential": {"cubic_cell_side_angstrom": 11.162, "positions_angstrom": {"Hf": [[10.048, 2.199, 8.821], [0.074, 7.984, 5.92], [7.002, 1.407, 2.881], [1.371, 2.501, 3.369], [7.541, 1.314, 10.965], [6.253, 3.421, 8.808], [0.215, 3.572, 6.078], [8.726, 5.379, 7.146], [3.758, 4.884, 10.528], [7.597, 9.278, 1.057], [3.735, 4.97, 7.148], [8.07, 2.609, 5.557], [4.875, 10.109, 5.684], [0.702, 5.791, 8.351], [8.339, 4.43, 2.09], [4.216, 2.365, 5.174], [1.441, 0.603, 6.078], [4.039, 1.257, 8.802]], "Nb": [[0.286, 5.624, 0.662], [2.751, 5.919, 4.366], [3.809, 2.034, 1.263], [9.407, 10.695, 7.304]], "O": [[5.26, 5.438, 8.433], [2.632, 5.499, 8.934], [0.451, 2.545, 10.074], [10.538, 6.309, 6.814], [1.5, 4.495, 3.855], [10.455, 0.081, 8.645], [9.011, 6.306, 2.578], [9.454, 8.638, 0.84], [4.725, 6.518, 0.036], [1.207, 0.483, 3.978], [5.99, 1.43, 9.485], [2.426, 0.114, 7.963], [6.736, 9.292, 5.541], [1.68, 2.344, 1.357], [4.309, 10.353, 9.773], [8.857, 1.503, 7.045], [3.515, 2.264, 3.19], [6.47, 5.167, 1.929], [6.171, 2.001, 4.826], [7.119, 7.286, 0.321], [6.039, 8.144, 8.986], [10.587, 9.811, 3.07], [3.806, 6.349, 2.804], [4.123, 3.803, 1.038], [0.375, 1.977, 7.238], [3.955, 4.351, 5.128], [3.224, 8.898, 1.087], [7.943, 3.301, 3.616], [7.856, 0.074, 1.6], [4.167, 3.198, 9.536], [5.577, 1.392, 1.249], [1.971, 5.045, 0.371], [4.483, 2.783, 7.213], [1.673, 4.785, 6.768], [10.612, 1.478, 2.185], [8.074, 8.834, 2.973], [5.656, 8.742, 1.762], [7.715, 10.294, 8.039], [9.413, 4.128, 5.678], [8.078, 6.079, 8.942], [6.231, 7.097, 3.694], [1.326, 7.624, 7.67], [4.035, 8.943, 7.163], [10.234, 4.297, 1.183], [11.003, 6.199, 10.137], [10.789, 2.409, 4.488], [5.545, 10.943, 3.486], [3.244, 0.025, 1.789], [3.549, 0.45, 5.54], [8.514, 0.816, 4.202], [2.031, 9.088, 9.745], [3.559, 6.559, 5.968], [1.393, 9.643, 6.254], [7.257, 3.819, 7.054], [5.293, 11.131, 7.484], [1.338, 7.123, 4.56], [6.996, 10.387, 10.556], [10.434, 4.159, 8.089], [3.769, 9.103, 4.225], [10.562, 11.091, 5.682], [7.73, 2.657, 1.246], [8.138, 2.733, 9.471], [3.189, 1.119, 10.715], [0.962, 10.911, 0.195], [6.363, 4.588, 10.44], [9.86, 8.925, 7.069], [9.668, 7.886, 4.585], [7.719, 6.599, 6.007], [9.583, 1.143, 10.786], [0.376, 7.096, 1.836], [2.049, 2.482, 5.419]], "Ta": [[10.381, 0.356, 3.772], [5.46, 6.683, 1.903], [6.524, 6.44, 9.882], [6.072, 9.995, 8.915], [2.77, 10.252, 11.075], [4.281, 9.819, 2.621], [9.957, 7.982, 2.529], [7.593, 7.902, 4.665], [2.374, 9.262, 7.877], [0.191, 1.419, 0.389]]}}, "structure_relaxed_by_dft": {"cubic_cell_side_angstrom": 11.137, "positions_angstrom": {"Hf": [[10.03, 2.213, 8.768], [0.073, 7.983, 5.923], [6.991, 1.402, 2.854], [1.349, 2.481, 3.353], [7.508, 1.301, 10.916], [6.238, 3.418, 8.762], [0.223, 3.616, 5.998], [8.71, 5.353, 7.138], [3.791, 4.889, 10.498], [7.589, 9.249, 1.064], [3.732, 4.951, 7.155], [8.062, 2.594, 5.522], [4.889, 10.112, 5.658], [0.713, 5.777, 8.335], [8.344, 4.397, 2.057], [4.19, 2.368, 5.132], [1.419, 0.612, 6.069], [4.017, 1.271, 8.75]], "Nb": [[0.304, 5.571, 0.665], [2.718, 5.896, 4.388], [3.793, 2.031, 1.238], [9.375, 10.661, 7.29]], "O": [[5.258, 5.444, 8.416], [2.644, 5.522, 8.922], [0.458, 2.576, 10.018], [10.536, 6.275, 6.774], [1.382, 4.466, 3.952], [10.467, 0.085, 8.593], [9.033, 6.256, 2.547], [9.449, 8.605, 0.824], [4.733, 6.535, 0.065], [1.205, 0.484, 3.965], [5.949, 1.438, 9.465], [2.419, 0.123, 7.939], [6.777, 9.332, 5.555], [1.683, 2.364, 1.338], [4.272, 10.318, 9.745], [8.836, 1.493, 7.023], [3.487, 2.269, 3.171], [6.464, 5.144, 1.956], [6.154, 2.017, 4.789], [7.14, 7.242, 0.363], [6.055, 8.106, 8.972], [10.596, 9.77, 3.054], [3.786, 6.314, 2.831], [4.141, 3.795, 1.034], [0.359, 2.009, 7.186], [3.908, 4.351, 5.11], [3.189, 8.876, 1.108], [7.965, 3.259, 3.575], [7.871, 0.076, 1.591], [4.113, 3.203, 9.47], [5.567, 1.374, 1.237], [2.002, 5.033, 0.375], [4.498, 2.787, 7.175], [1.694, 4.756, 6.785], [10.59, 1.481, 2.186], [8.074, 8.798, 2.962], [5.642, 8.72, 1.767], [7.704, 10.322, 8.102], [9.383, 4.126, 5.645], [8.066, 5.977, 8.964], [6.225, 7.102, 3.716], [1.317, 7.609, 7.653], [4.071, 8.936, 7.159], [10.248, 4.194, 1.16], [10.979, 6.153, 10.123], [10.737, 2.352, 4.498], [5.531, 10.918, 3.482], [3.247, 0.045, 1.779], [3.547, 0.461, 5.531], [8.476, 0.788, 4.21], [1.985, 9.078, 9.726], [3.53, 6.553, 5.969], [1.406, 9.622, 6.248], [7.236, 3.815, 7.009], [5.289, 11.125, 7.468], [1.319, 7.121, 4.555], [6.914, 10.36, 10.57], [10.399, 4.165, 8.051], [3.765, 9.083, 4.246], [10.538, 11.032, 5.661], [7.69, 2.657, 1.204], [8.099, 2.733, 9.421], [3.178, 1.12, 10.672], [0.941, 10.924, 0.209], [6.246, 4.563, 10.432], [9.783, 8.88, 7.053], [9.659, 7.855, 4.565], [7.71, 6.615, 6.034], [9.553, 1.159, 10.725], [0.41, 7.052, 1.827], [2.044, 2.468, 5.4]], "Ta": [[10.337, 0.345, 3.758], [5.448, 6.66, 1.941], [6.52, 6.427, 9.892], [6.034, 9.967, 8.902], [2.73, 10.235, 11.054], [4.247, 9.786, 2.619], [9.974, 7.953, 2.511], [7.602, 7.908, 4.681], [2.39, 9.238, 7.864], [0.173, 1.466, 0.375]]}}, "run_times": ["melt and quench on the learned potential PET-MAD-S 1.6 (with VASP's single points, to correct its pressure), 6 runs (96 to 103 atoms): 7,027 to 13,210 s each on 4 vCPUs (AMD EPYC).", "r²SCAN+rVV10 relaxation in VASP, 6 runs (96 to 103 atoms): 538 to 1,290 s each on 16 vCPUs (AMD EPYC, Intel Xeon).", "r²SCAN response to a field in VASP, 4 runs (96 to 103 atoms): 1,152 to 2,852 s each on 16 vCPUs (AMD EPYC, Intel Xeon).", "r²SCAN+rVV10 force constants in VASP, 4 runs (96 to 103 atoms): 725 to 1,122 s each on 16 vCPUs (AMD EPYC).", "r²SCAN+rVV10 elastic constants in VASP, 6 runs (96 to 103 atoms): 979 to 1,627 s each on 16 vCPUs (AMD EPYC, Intel Xeon).", "HSE06 levels in VASP, 4 runs (96 to 103 atoms): 155 to 400 s each on 16 vCPUs (AMD EPYC, Intel Xeon).", "r²SCAN optical spectrum in VASP, 4 runs (96 to 103 atoms): 604 to 1,166 s each on 16 vCPUs (AMD EPYC, Intel Xeon)."]}